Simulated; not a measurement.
{"formula": "Ba3Ag4Zn4", "space_group": "Immm", "property": "Bader charges", "method": {"name": "r²SCAN, with Bader's analysis of the density", "program": "our DFT code", "known_error": "In our tests on over 100 crystals, our DFT code's and VASP's mean charges of an element differed by 0.01 e in the median, and by about 0.3 e at most, in perchlorates, where our DFT code's match a calculation with all the electrons."}, "notes": ["Sites are numbered by element in the order of the structure's list, and are given only where an element's atoms differ by 0.05 e or more.", "A Bader charge is not an oxidation state: in a salt it's usually smaller, and in an alloy it also counts how the atoms share the space.", "Our own script averages the atoms' charges, and gives any maximum of the density on a bond between two like atoms of a non-metal or metalloid to those atoms.", "Electrons between the atoms, as in an electride, count as an atom's unless the density has a maximum there."], "values": {"mean_charges_e": {"Ba": 1.24, "Ag": -0.66, "Zn": -0.26}, "charges_of_unlike_sites_e": {"Ag1": -0.53, "Ag2": -0.8, "Zn1": -0.45, "Zn2": -0.07}, "mean_basin_volumes_Å3": {"Ba": 29.1, "Ag": 27.8, "Zn": 23.2}}, "structure": {"cell": {"a": 4.662, "b": 4.672, "c": 26.762}, "sites": [["Ba", "2a", 0, 0, 0], ["Ba", "4j", 0.5, 0, 0.3486], ["Ag", "4i", 0, 0, 0.2495], ["Ag", "4j", 0.5, 0, 0.1012], ["Zn", "4i", 0, 0, 0.4505], ["Zn", "4j", 0.5, 0, 0.2028]], "relaxed_in": "r²SCAN", "starting_structure": "a calculated one from the Alexandria database"}, "ground_state": {"method": "r²SCAN", "program": "our DFT code", "energy_above_hull_meV_per_atom": 50, "magnetic_order": "none"}, "run_times": {"this_property": ["Our DFT code, r²SCAN single point with Bader charges (11 atoms, 324 k-points): 1.7 min on 4 vCPUs (AMD EPYC)."]}}